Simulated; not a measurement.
{"formula": "CaMgPtSn", "space_group": "Amm2", "property": "band gap", "method": {"name": "HSE06, without phonons or spin–orbit coupling", "program": "dft", "known_error": "In our tests HSE06 closed several narrow gaps, of up to 0.3 eV, and an optical one of 0.75 eV. A zero can also be false where the real crystal has a lower symmetry."}, "values": {"band_gap_eV": 0.0, "band_gap_with_spin_orbit_eV": null}, "structure": {"cell": {"a": 7.894, "b": 4.355, "c": 10.407}, "sites": [["Ca", "2a", 0, 0, 0], ["Ca", "2b", 0.5, 0, 0.1296], ["Mg", "4c", 0.1956, 0, 0.7183], ["Pt", "2a", 0, 0, 0.2805], ["Pt", "2b", 0.5, 0, 0.8466], ["Sn", "4c", 0.2998, 0, 0.4153]], "relaxed_in": "r²SCAN", "starting_structure": "a calculated one from the Open Quantum Materials Database"}, "ground_state": {"method": "r²SCAN", "program": "dft", "energy_above_hull_meV_per_atom": 31, "band_gap_eV": 0.0, "band_gap_with_spin_orbit_eV": 0.0, "magnetic_order": "none"}, "notes_on_the_results": {"notes": ["HSE06 with spin–orbit coupling wasn't run, since so plain a metal would have no gap with it either.", "The remaining notes are on the crystal's structure and ground state.", "The crystal lies 31 meV per atom above another structure of this formula, one from OQMD in space group Cmc2_1."]}, "run_times": {"this_property": ["HSE06 single point with band energies (8 atoms, 108 k-points, bands at 8 k-points): 26 s on 16 vCPUs (AMD EPYC)."]}}